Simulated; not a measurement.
{"formula": "LiTl3Mo2O8", "space_group": "P6_3mc", "property": "Bader charges", "method": {"name": "r²SCAN, with Bader's analysis of the density", "program": "our DFT code", "known_error": "In our tests on over 100 crystals, our DFT code's and VASP's mean charges of an element differed by 0.01 e in the median, and by about 0.3 e at most, in perchlorates, where our DFT code's match a calculation with all the electrons."}, "notes": ["Sites are numbered by element in the order of the structure's list, and are given only where an element's atoms differ by 0.05 e or more.", "A Bader charge is not an oxidation state: in a salt it's usually smaller, and in an alloy it also counts how the atoms share the space.", "Our own script averages the atoms' charges, and gives any maximum of the density on a bond between two like atoms of a non-metal or metalloid to those atoms.", "The values leave out spin–orbit coupling.", "The remaining notes are on the crystal's structure and ground state.", "In a wide-gap oxide of Ti, V, Nb, Ta, Mo or W, the gap in r²SCAN is typically 0 to 15% below the measured edge of absorption, by our tests.", "With spin–orbit coupling a gap in r²SCAN is usually too narrow, so it needn't be nearer the real one than the gap without."], "values": {"mean_charges_e": {"Li": 0.9, "Tl": 0.82, "Mo": 2.67, "O": -1.09}, "charges_of_unlike_sites_e": {"O1": -1.05, "O2": -1.05, "O3": -1.08, "O4": -1.12}, "mean_basin_volumes_Å3": {"Li": 2.9, "Tl": 28.6, "Mo": 11.2, "O": 16.9}}, "structure": {"cell": {"a": 6.007, "c": 15.779}, "sites": [["Li", "2b", "1/3", "2/3", 0], ["Tl", "2a", 0, 0, 0.1021], ["Tl", "2a", 0, 0, 0.3575], ["Tl", "2b", "1/3", "2/3", 0.199], ["Mo", "2b", "1/3", "2/3", 0.5023], ["Mo", "2b", "1/3", "2/3", 0.7724], ["O", "2b", "1/3", "2/3", 0.391], ["O", "2b", "1/3", "2/3", 0.8824], ["O", "6c", 0.1711, 0.8289, 0.7366], ["O", "6c", 0.4932, 0.5068, 0.5421]], "relaxed_in": "r²SCAN", "starting_structure": "a measured one from the Crystallography Open Database"}, "ground_state": {"method": "r²SCAN", "program": "our DFT code", "energy_above_hull_meV_per_atom": 0, "magnetic_order": "none"}, "run_times": {"this_property": ["Our DFT code, r²SCAN single point with Bader charges (28 atoms, 108 k-points): 71 s on 4 vCPUs (Intel Xeon)."]}}